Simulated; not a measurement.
{"formula": "Ca4Al6O12(SO4)", "space_group": "I-4", "property": "surface energy and band edges", "of": {"face": "(1 0 1)", "terminations": ["2 Al, with O at 0.17 Å and 2 O at 0.33 Å beneath it as cut", "O, with O2S at 1.44 Å beneath it as cut"]}, "method": {"name": "r²SCAN on a slab", "program": "dft"}, "notes": ["The slab's two sides differ, so its energy and stress are their means, and any pair of numbers is in the order of the terminations.", "The slab is bare and stoichiometric. A learned potential (PET-OMat) chose its cut.", "The remaining notes are on the crystal's structure and ground state.", "The gap in r²SCAN is typically 20 to 30% too narrow, by our tests."], "caution": "Some of these results are doubtful; see the notes after them.", "values": {"mean_surface_energy_J_per_m2": null, "ionisation_energy_eV": null, "electron_affinity_eV": null}, "structure": {"cell": {"a": 9.232, "c": 9.31}, "sites": [["Ca", "8g", 0.2032, 0.2689, 0.0317], ["Al", "2a", 0, 0, 0], ["Al", "2b", 0, 0, 0.5], ["Al", "8g", 0.0131, 0.2489, 0.7458], ["S", "2c", 0, 0.5, 0.25], ["O", "8g", 0.0156, 0.3697, 0.1585], ["O", "8g", 0.0283, 0.841, 0.9057], ["O", "8g", 0.0701, 0.1474, 0.5978], ["O", "8g", 0.1477, 0.663, 0.7008]], "relaxed_in": "r²SCAN", "starting_structure": "a calculated one from the Alexandria database", "slab": {"atoms": 81, "thickness_A": 19.7, "surface_cell": {"a": 8.02, "b": 8.02, "gamma": 70.3}}}, "ground_state": {"method": "r²SCAN", "program": "dft", "energy_above_hull_meV_per_atom": 18, "magnetic_order": "none"}, "notes_on_the_results": {"notes": ["As cut, the slab has an electric field inside, from a polar cut or from charge that passes between its sides, and it wasn't relaxed. Another termination of this face needn't have one. Such a field tilts a slab's levels, and makes its energy depend on its thickness. So its figures are unreliable, and none is given as a value.", "The cut breaks 5.0 Ca–O (2.29 to 2.33 Å) and 3.3 Al–O (1.75 to 1.76 Å) bonds per nm², besides 1.7 Ca–O (3.00 Å) contacts, for the two new faces together.", "The remaining notes are on the crystal's structure and ground state.", "Another structure of this formula, one from the Materials Project in space group Aem2, lies 8 meV per atom below the crystal."], "on_the_method": {"known_error": "None applies, since it gives no value."}}, "run_times": {"this_property": ["The learned potential PET-OMat, first guess at the structure, which DFT may not use (27 atoms): 14 s on 4 vCPUs (AMD EPYC).", "The learned potential PET-OMat, screening and relaxations of candidate slabs, 7 runs: from 2.6 min (at most 128 atoms, 1 face) to 14 min (at most 128 atoms, 12 faces) on 16 vCPUs, summing to 44 min.", "r²SCAN single point, 31 runs: from 11 s (27 atoms, 42 k-points) to 16 min (135 atoms, 35 k-points, cell with vacuum) on 16 vCPUs, summing to 1.9 h.", "r²SCAN single point, 5 runs (27 atoms): from 23 s (54 k-points) to 39 s (42 k-points) on 4 vCPUs (AMD EPYC), summing to 2.6 min.", "r²SCAN relaxation in a fixed cell, 2 runs (4 k-points, cell with vacuum): 74 s (81 atoms, 8 steps) and 3.1 min (135 atoms, 11 steps) on 16 vCPUs (AMD EPYC).", "r²SCAN single point with band energies (135 atoms, 6 k-points, bands at 17 k-points, cell with vacuum): 4.5 min on 16 vCPUs (AMD EPYC).", "r²SCAN single point with band energies, 2 runs (27 atoms, bands at 1 k-point): 10 s (16 k-points) and 13 s (3×3×3 k-mesh) on 4 vCPUs (AMD EPYC).", "HSE06 single point (27 atoms, 16 k-points): 14 s on 16 vCPUs (AMD EPYC).", "Together these used 45 vCPU-hours.", "These runs were for 9 cuts of its faces together."]}}